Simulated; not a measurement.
{"formula": "Mg2SbN3", "space_group": "Cmc2_1", "property": "elastic stiffness", "method": {"name": "r²SCAN, from the stresses under strains of about 1% with the atoms relaxed, at 0 K", "program": "dft", "known_error": "In our tests of r²SCAN on semiconductors and insulators without moments, the bulk modulus was typically 6% from the measured one (167 crystals), and the shear modulus 4%, mostly too high (57)."}, "notes": ["The constants are the independent ones, in Voigt's notation, with x along a and y in the plane of a and b.", "The first three moduli are a polycrystal's, as Hill's means of Reuss's and Voigt's bounds, and they give the sound speeds and the Debye temperature. The hydrostatic bulk modulus is a single crystal's, in the limit of zero pressure. The minimum conductivity is Cahill's estimate of what vibrations alone would carry in the same solid fully disordered, at high temperature, and isn't the crystal's.", "An elastically stable crystal can still have unstable vibrations.", "The values leave out spin–orbit coupling.", "The remaining notes are on the crystal's structure and ground state.", "The gap in r²SCAN is typically 20 to 30% too narrow, by our tests."], "structure": {"cell": {"a": 10.256, "b": 5.897, "c": 5.357}, "sites": [["Mg", "8b", 0.1703, 0.1622, 0], ["Sb", "4a", 0, 0.3245, 0.4942], ["N", "4a", 0, 0.347, 0.8752], ["N", "8b", 0.1605, 0.1745, 0.3894]], "relaxed_in": "r²SCAN", "starting_structure": "a calculated one from the Materials Project"}, "values": {"bulk_modulus_GPa": 125, "shear_modulus_GPa": 64.7, "young_modulus_GPa": 165, "poisson_ratio": 0.28, "elastically_stable": true, "elastic_constants_GPa": {"C11": 220, "C12": 90.6, "C13": 82.1, "C22": 212, "C23": 76.8, "C33": 196, "C44": 68.3, "C55": 66.0, "C66": 63.2}, "density_g_per_cm3": 4.35, "hydrostatic_bulk_modulus_GPa": 125, "bulk_modulus_bounds_GPa": [125, 125], "shear_modulus_bounds_GPa": [64.6, 64.7], "universal_anisotropy_index": 0.02, "bulk_over_shear_modulus": 1.93, "young_moduli_along_x_y_z_GPa": [167, 163, 155], "linear_compressibilities_along_x_y_z_per_TPa": [2.31, 2.61, 3.11], "longitudinal_sound_speed_km_per_s": 6.96, "transverse_sound_speed_km_per_s": 3.85, "mean_sound_speed_km_per_s": 4.29, "debye_temperature_K": 537, "minimum_lattice_thermal_conductivity_W_per_m_K": 1.4}, "ground_state": {"method": "r²SCAN", "program": "dft", "energy_above_hull_meV_per_atom": 0, "magnetic_order": "none"}, "run_times": {"this_property": ["r²SCAN relaxation in a fixed cell for the elastic constants, 6 runs (12 atoms, 120 k-points, 5 steps): 15 to 26 s each on 16 vCPUs (AMD EPYC), summing to 1.9 min."]}}